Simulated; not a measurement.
{"formula": "Ba2CuO2Br", "space_group": "R-3m", "property": "electric field gradients and quadrupole couplings", "method": {"name": "r²SCAN+rVV10", "program": "dft", "known_error": "In our tests on 74 crystals, 83 quadrupole couplings of various elements lay typically 10% from the measured ones, and within 25% four times in five, though small ones can be far off."}, "notes": ["The gradients are for atoms at rest. Vzz is the tensor's principal value of largest size. A coupling is the size of eQVzz/h, for the isotope's tabulated quadrupole moment Q (Stone, IAEA, INDC(NDS)-0833, 2021).", "The remaining notes are on the crystal's structure and ground state.", "r²SCAN+rVV10 puts Cu's and Ag's filled d levels too high, so such a compound's gap is typically 0.8 to 1.5 eV too narrow, and can close."], "structure": {"cell": {"a": 4.287, "c": 29.032}, "sites": [["Ba", "6c", 0, 0, 0.2484], ["Cu", "3a", 0, 0, 0], ["O", "6c", 0, 0, 0.0615], ["Br", "3b", 0, 0, 0.5]], "relaxed_in": "r²SCAN+rVV10", "starting_structure": "a measured one from the Crystallography Open Database"}, "values": {"sites": {"Ba": {"Vzz_1e21_V_per_m2": 14.9, "asymmetry": 0.0, "isotope": "137Ba", "quadrupole_coupling_size_MHz": 85.2, "highest_NQR_line_MHz": 42.6}, "Cu": {"Vzz_1e21_V_per_m2": -10.5, "asymmetry": 0.0, "Vzz_axis": "along c (towards a neighbouring O)", "isotope": "63Cu", "quadrupole_coupling_size_MHz": 55.7, "highest_NQR_line_MHz": 27.9}, "O": {"Vzz_1e21_V_per_m2": 5.86, "asymmetry": 0.0, "isotope": "17O", "quadrupole_coupling_size_MHz": 3.62, "highest_NQR_line_MHz": 1.09}, "Br": {"Vzz_1e21_V_per_m2": 2.05, "asymmetry": 0.0, "isotope": "79Br", "quadrupole_coupling_size_MHz": 15.3, "highest_NQR_line_MHz": 7.66}}}, "ground_state": {"method": "r²SCAN+rVV10", "program": "dft", "energy_above_hull_meV_per_atom": 0, "magnetic_order": "none"}, "notes_on_the_results": {"notes": ["By Löwdin's projections, Cu's d orbitals hold 9.58 electrons, and dxy + dx²−y² − (dxz + dyz)/2 − dz² is +0.36, with z along the axis of Vzz. These counts move charge from anions to cations, so they compare only between sites with like neighbours, and to about 0.03 electron. A positive imbalance makes Vzz more positive, but uneven p orbitals, which aren't counted, often outweigh it."]}, "run_times": {"this_property": ["r²SCAN+rVV10 single point with electric field gradients (6 atoms, 338 k-points): 10 s on 4 vCPUs (AMD EPYC).", "r²SCAN+rVV10 single point (6 atoms, 338 k-points): 13 s on 4 vCPUs (AMD EPYC).", "Together these used 92 vCPU-seconds."]}}